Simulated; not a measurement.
{"formula": "Ti6V7", "space_group": "R-3m", "property": "optical response and colour of a metal", "method": {"name": "r²SCAN", "program": "dft", "known_error": "In our tests on 21 metals, its reflectance near 633 nm missed the measured one by 4 percentage points in the median, but by 19 to 28 in copper, TiN and AuAl₂, and in an earlier test by 38 in VN."}, "notes": ["The spectrum is that of independent particles, without local fields or spin–orbit coupling. The free electrons' damping isn't calculated, but taken as 0.1 eV. The transitions between bands are smeared by 0.1 eV, and their lifetimes, which would smooth peaks and dips, are left out.", "A reflectance is a flat surface's at normal incidence, and the colour is that of its mirror reflection in daylight. They and ε are means over polarisations. The film is free-standing and has that mean ε, and the sunlight is AM1.5G. The sphere is far smaller than the wavelength, and a value for a range is a mean over photon energy.", "The lowest plasmon is taken as the first energy at which ε₁ rises through zero with an ε₂ under 2, or under 5 if that zero is sharp. The strongest peak of energy loss can lie far higher. Over 8 eV ε₁ often grazes zero, so the plasmon can be many eV wide, and another zero could have counted. Its energy hasn't been tested against measurement."], "values": {"unscreened_plasma_energy_of_free_electrons_eV": 2.36, "least_unscreened_plasma_energy_over_polarisations_eV": 1.6, "polarisation_of_plasmon_and_onset": "across c", "lowest_plasmon_eV": 10.56, "interband_onset_eV": null, "reflectance_percent": {"450 nm": 62, "550 nm": 64, "633 nm": 63, "650 nm": 63}, "permittivity_at_633_nm": {"ε1": -1.8, "ε2": 35}, "interband_ε2": {"0.5 eV": 119, "0.75 eV": 67, "1 eV": 43, "1.25 eV": 40, "1.5 eV": 33, "2 eV": 34, "3 eV": 17, "5 eV": 7.8}, "plasmonic_quality_−ε1/ε2_at_633_nm": 0.05, "colour_CIELAB": {"L*": 84, "a*": -2, "b*": 2, "C*": 3}, "sunlight_absorbed_by_an_opaque_piece_percent": 35, "daylight_through_a_10_nm_film_percent": 13, "width_of_hyperbolic_range_eV": 0.0, "absorption_of_a_small_sphere_in_water_um2_per_um3": {"400 to 700 nm": 11, "700 to 1350 nm": 3.9}, "mean_interband_ε2_from_800_to_2500_nm": 54}, "structure": {"cell": {"a": 4.922, "c": 28.109}, "sites": [["Ti", "6c", 0, 0, 0.1665], ["Ti", "6c", 0, 0, 0.3512], ["Ti", "6c", 0, 0, 0.4573], ["V", "3a", 0, 0, 0], ["V", "18h", 0.1651, 0.8349, 0.7413]], "relaxed_in": "r²SCAN", "starting_structure": "a calculated one from the Open Quantum Materials Database"}, "ground_state": {"method": "r²SCAN", "program": "dft", "energy_above_hull_meV_per_atom": 121, "magnetic_order": "none"}, "notes_on_the_results": {"notes": ["The free electrons' plasma energy is 2.36 eV (2.7 across c and 1.6 along c). The plasmon is given for light polarised across c, where the crystal conducts best. That polarisation's ε₁ first rises through zero at 1.54 eV, but with an ε₂ of 35 that is too damped to count as a plasmon. The lowest zero that is sharp, or has little loss, is the plasmon at 10.56 eV.", "Up to 8 eV, the mean ε₂ of the transitions between bands has a local peak of 5.3 at 7.2 eV. For light polarised across c, the ε₂ of the transitions between bands is already over 1 at 0.3 eV, the lowest energy that is looked at, so no onset is given. A clear window, in which it stays under 1 just above the plasmon, is looked for only where the plasmon lies under 5 eV.", "The absorption of a small sphere of it in water has no strong, clear peak between 0.5 and 5 eV, but rises to 44 μm² per μm³ by 5 eV. The sphere's plasmon needs ε₁ near −3.5 and a small ε₂.", "From 1.72 eV to 1.93 eV, ε₁ is negative for one polarisation and positive for another, and that is the widest of several such stretches. But to count as hyperbolic it has to be larger in size than ε₂ in both, and no such range is 0.05 eV wide. Within that stretch it comes nearest at 1.91 eV, where ε is −1.3 + 35i across c and 1.3 + 37i along c."]}, "run_times": {"this_property": ["r²SCAN single point with independent-particle optics (13 atoms, 392 k-points, 208 bands, k·p interpolation between the k-points): 2.5 min on 4 vCPUs (AMD EPYC)."]}}